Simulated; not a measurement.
{"formula": "BaNiO2", "space_group": "Cmcm", "property": "dielectric response", "method": {"name": "r²SCAN+U (U = 2.4 eV on Ni) perturbation theory, at 0 K", "program": "dft", "known_error": "In our tests against measurements, in r²SCAN without a U, electronic permittivities under 5, in transition metals' compounds, were typically 10% off (4 crystals), and static ones from 20 to 40 were 16% off (20, mostly measured at room temperature)."}, "notes": ["The indices and the reflectance, at normal incidence, hold well below the gap and above the vibrations, and the polarisability is by Clausius and Mossotti's relation. A single permittivity is a mean over directions, and the single index and the reflectance follow from the mean electronic permittivity. The principal indices are listed lowest first, and the birefringence is their spread.", "Tensors have x along a and y in the plane of a and b, and a Born tensor is that of the atom at its site's listed position, with a row for each direction of the field.", "The listed frequencies are harmonic, at Γ and transverse, with each degenerate set given once. Stability away from Γ wasn't calculated.", "The remaining notes are on the crystal's structure and ground state.", "In a compound of low-spin Fe, Co or Ni without moments, the gap in r²SCAN+U can be too wide as well as too narrow."], "structure": {"cell": {"a": 5.73, "b": 9.231, "c": 4.749}, "sites": [["Ba", "4c", 0, 0.3456, 0.25], ["Ni", "4a", 0, 0, 0], ["O", "8g", 0.2196, 0.0804, 0.25]], "relaxed_in": "r²SCAN+U (U = 2.4 eV on Ni)", "starting_structure": "a calculated one from the Materials Project"}, "values": {"static_permittivity": 32.6, "electronic_permittivity": 4.58, "ionic_permittivity": 28.0, "refractive_index": 2.14, "principal_refractive_indices": [2.009, 2.059, 2.338], "birefringence": 0.329, "reflectance_below_the_gap": 0.132, "electronic_polarisability_Å3_per_formula_unit": 8.16, "static_permittivity_tensor": [[13.0, 0, 0], [0, 10.4, 0], [0, 0, 74.4]], "electronic_permittivity_tensor": [[4.24, 0, 0], [0, 4.03, 0], [0, 0, 5.46]], "born_charges_e": [{"site": "Ba", "mean": 2.89, "tensor": [[2.91, 0, 0], [0, 3.3, 0], [0, 0, 2.46]]}, {"site": "Ni", "mean": 0.96, "tensor": [[1.22, 0, 0], [0, -0.11, 0.76], [0, 1.32, 1.78]]}, {"site": "O", "mean": -1.93, "tensor": [[-2.06, -0.33, 0], [-0.23, -1.59, 0], [0, 0, -2.12]]}], "infrared_active_frequencies_cm-1": [36, 130, 153, 191, 332, 371, 444, 484, 548, 576], "permittivity_that_each_adds": [22.3, 2.49, 1.77, 0.0, 0.01, 0.19, 0.07, 0.64, 0.41, 0.08], "other_optical_frequencies_cm-1": [82, 101, 133, 233, 263, 343, 390, 450, 462, 482, 600], "highest_polar_longitudinal_frequency_cm-1": 628}, "ground_state": {"method": "r²SCAN+U", "program": "dft", "energy_above_hull_meV_per_atom": 22, "magnetic_order": "none"}, "notes_on_the_results": {"notes": ["Of the 28.0 that the ions add to the mean permittivity, 22.3 comes from the vibration at 36 cm⁻¹ (kinetic energy 40% Ba, 39% Ni and 21% O) and 2.49 from that at 130 cm⁻¹ (38% Ni, 38% Ba and 23% O). The polar vibrations' mean frequency, weighted by what each adds and taken over inverse squares, is 40 cm⁻¹.", "The lowest optical vibration's kinetic energy is 40% Ba, 39% Ni and 21% O, and the highest one's 100% O.", "The structure's symmetry forbids piezoelectricity."]}, "run_times": {"this_property": ["r²SCAN+U DFPT Γ-point phonons, permittivity and Born charges with their ground state (8 atoms, 120 k-points, 480-point k-mesh for the field's response in a reduced basis): 2.3 min on 16 vCPUs (AMD EPYC)."]}}